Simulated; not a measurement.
{"formula": "TiBi2", "space_group": "Fddd", "property": "vacancy", "of": {"defect": "Ti vacancy", "charge": 0}, "method": {"name": "r²SCAN supercell, relaxed in a fixed cell", "program": "dft", "known_error": "In 25 pure metals the vacancy's energy was 0.3 eV from the measured one on average and up to 1.1 eV off; no alloy or metallic compound was checked, and of magnetic compounds only two oxides, whose O vacancies were 0.3 and 0.9 eV too high."}, "notes": ["It is in a supercell of 48 atoms that repeats every 10.2 Å.", "In the compound the chemical potential of Ti is at most its element's, and wherever it is lower, the vacancy costs less by as much.", "The values leave out spin–orbit coupling."], "caution": "Some of these results are doubtful; see the notes after them.", "structure": {"origin_choice": 2, "cell": {"a": 5.798, "b": 10.241, "c": 19.64}, "sites": [["Ti", "16g", 0.125, 0.125, 0.2513], ["Bi", "16f", 0.125, 0.292, 0.125], ["Bi", "16g", 0.125, 0.125, 0.5467]], "relaxed_in": "r²SCAN", "starting_structure": "a calculated one from the Open Quantum Materials Database"}, "values": {"formation_energy_with_its_atom_put_in_its_element_eV": 0.89, "the_same_with_no_atom_moved_eV": 1.0, "element_as": "ω-Ti (space group P6/mmm, lower in r²SCAN than its usual form)", "change_of_net_moment_muB": null}, "ground_state": {"method": "r²SCAN", "program": "dft", "energy_above_hull_meV_per_atom": 2, "magnetic_order": "none"}, "notes_on_the_results": {"notes": ["Relaxing moves the nearest atoms: 2 Ti by 0.01 Å inwards; 8 Bi by 0.01 Å outwards on average.", "A learned potential (PET-OMat) gave DFT its first guess, and found no other low minimum by pushing the atoms around this vacancy.", "It came out with a moment of 0.8 μB, which isn't settled, since r²SCAN gives false moments to some non-magnetic metals."]}, "run_times": {"this_property": ["The learned potential PET-OMat, relaxations of a supercell with a vacancy (47 atoms, 1 defect position): 18 s on 16 vCPUs (AMD EPYC).", "r²SCAN relaxation in a fixed cell, 3 runs (3×3×3 k-mesh): from 61 s (48 atoms, 4 steps) to 3.0 min (47 atoms, spin-polarised, 4 steps) on 16 vCPUs (AMD EPYC), summing to 5.2 min.", "r²SCAN single point, 5 runs: from 60 s (12 atoms, 576 k-points) to 8.5 min (47 atoms, 144 k-points, spin-polarised) on 16 vCPUs (AMD EPYC), summing to 15 min.", "r²SCAN single point (12 atoms, 108 k-points): 18 s on 4 vCPUs (AMD EPYC).", "Together these used 5.6 vCPU-hours.", "Its runs, timed or not, include those on the perfect crystal, but not any shared ones behind its element's energy."]}}